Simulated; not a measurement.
{"formula": "CsDyZnSe3", "space_group": "Cmcm", "property": "band gap under pressure", "method": {"name": "r²SCAN+rVV10, from cells of slightly less and more volume with the shape and atoms relaxed, at 0 K", "program": "our DFT code", "known_error": "In our tests of r²SCAN on nine mostly stiff crystals without moments, the gap's dE/d ln V was on average 1.0 eV from the measured one and its dE/dP 7 meV per GPa, though a soft crystal's error per GPa can be many times that; none of those tests used our PAW files with 4f in the core."}, "notes": ["With 4f held in the core, the band edges are those of the other electrons, and the real crystal may have a 4f level between them.", "The remaining notes are on the crystal's structure and ground state.", "Dy is calculated as trivalent, with its 4f electrons held in the core, so their moment and levels are left out. Its PAW file is pslibrary's, regenerated with an added f projector that was set by agreement with VASP.", "The gap in r²SCAN+rVV10 is usually too narrow, but the 4f levels that are left out, above all Pr's and Tb's, can really lie inside a wide gap, and make the real one narrower still."], "caution": "Some of these results are doubtful; see the notes after them.", "structure": {"cell": {"a": 4.119, "b": 15.79, "c": 10.877}, "sites": [["Cs", "4c", 0, 0.259, 0.25], ["Dy", "4a", 0, 0, 0], ["Zn", "4c", 0, 0.5407, 0.25], ["Se", "4c", 0, 0.9459, 0.25], ["Se", "8f", 0, 0.3809, 0.5582]], "relaxed_in": "r²SCAN+rVV10", "starting_structure": "a measured one from the Crystallography Open Database"}, "values": {"gap_slope_with_pressure_meV_per_GPa": -71.8, "gap_slope_with_log_volume_eV": 2.02, "least_direct_gap_slope_with_log_volume_eV": 0.27, "hydrostatic_bulk_modulus_GPa": 28.2}, "ground_state": {"method": "r²SCAN+rVV10", "program": "our DFT code", "energy_above_hull_meV_per_atom": 0, "band_gap_eV": 2.52, "magnetic_order_without_4f_moments": "none"}, "notes_on_the_results": {"notes": ["With 2% less and more volume (steps of 0.02 in ln V), and the shape and atoms relaxed, the pressure changes by +0.59 and −0.53 GPa, which is a bulk modulus of 28.2 GPa. Each 1% of volume changes a by 0.23%, b by 0.56% and c by 0.21%.", "The r²SCAN+rVV10 gap changes by −41 meV when squeezed and by +40 meV when stretched, so dE/d ln V is 2.02 eV and dE/dP is −71.8 meV per GPa.", "The least direct gap changes by −7 meV when squeezed and by +4 meV when stretched, so its dE/d ln V is 0.27 eV and its dE/dP is −9.6 meV per GPa.", "A slope of under 1 eV in the volume is within the method's error, so even its sign is unsure."]}, "run_times": {"this_property": ["Our DFT code, r²SCAN+rVV10 relaxation in a fixed cell, 6 runs (12 atoms, 120 k-points): from 11 s (1 step) to 29 s (4 steps) on 16 vCPUs (AMD EPYC), summing to 1.9 min.", "Our DFT code, r²SCAN+rVV10 single point with band energies, 3 runs (12 atoms, 48 k-points, bands at 54 k-points): 9 to 12 s each on 16 vCPUs (AMD EPYC), summing to 32 s.", "Together these used 38 vCPU-minutes."]}}